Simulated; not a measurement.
{"formula": "Eu2FeH6", "space_group": "Fm-3m", "property": "Bader charges", "method": {"name": "r²SCAN, with Bader's analysis of the density", "program": "our DFT code", "known_error": "In our tests on over 100 crystals, our DFT code's and VASP's mean charges of an element differed by 0.01 e in the median, and by about 0.3 e at most, in perchlorates, where our DFT code's match a calculation with all the electrons."}, "notes": ["A Bader charge is not an oxidation state: in a salt it's usually smaller, and in an alloy it also counts how the atoms share the space.", "Our own script averages the atoms' charges, and gives any maximum of the density on a bond between two like atoms of a non-metal or metalloid to those atoms.", "The remaining notes are on the crystal's structure and ground state.", "r²SCAN can make the volume of a compound of divalent Eu 5% too small.", "r²SCAN puts europium's filled 4f states too high, so the real gap may be much wider than r²SCAN's.", "r²SCAN can choose the wrong magnetic order, or give one to a crystal that really has none."], "structure": {"cell": {"a": 7.264}, "sites": [["Eu", "8c", 0.25, 0.25, 0.25], ["Fe", "4a", 0, 0, 0], ["H", "24e", 0.2225, 0, 0]], "relaxed_in": "r²SCAN", "starting_structure": "a calculated one from the Materials Project"}, "values": {"mean_charges_e": {"Eu": 1.44, "Fe": 0.39, "H": -0.55}, "mean_basin_volumes_Å3": {"Eu": 18.9, "Fe": 10.8, "H": 7.9}}, "ground_state": {"method": "r²SCAN", "program": "our DFT code", "energy_above_hull_meV_per_atom": 0, "magnetic_order": "ferromagnetic"}, "run_times": {"this_property": ["Our DFT code, r²SCAN single point with Bader charges (9 atoms, 8×8×8 k-mesh, spin-polarised): 15 s on 4 vCPUs (AMD EPYC)."]}}